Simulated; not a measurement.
{"formula": "BaNi2F6", "space_group": "P-31m", "property": "magnetic ordering temperature, exchange couplings and magnons", "method": {"name": "r²SCAN+U (U = 2.4 eV on Ni) fit to collinear orders' energies, with a classical Monte Carlo", "program": "The DFT code and UppASD 6.0.2", "known_error": "On oxides and fluorides with a U it was mostly too low, and came within a quarter of the measured ordering temperature for 7 of 9 in our first test but only 1 of 11 in a second, where it gave 0.1 to 2 times the measured one, and it was far too high for a ferromagnetic iodide."}, "notes": ["These values belong to the calculated collinear order, which may well not be the real one, and another order would have others.", "The couplings are from the energies of collinear orders, with the relaxed crystal held. 12 runs were made, in cells of up to 18 atoms. The k-meshes have 36 to 81 points.", "The Curie–Weiss temperature is much rougher than an ordering temperature, and can have the wrong sign where couplings compete.", "A coupling's neighbours are the number of such pairs that an atom of its first site has, on average.", "With the same couplings, quantum spins S would have mean-field and Curie–Weiss temperatures (S + 1)/S times as large as these classical ones.", "With a U the couplings and magnons may still be too strong. Classical spins order too low, which can hide that in the temperature.", "The remaining notes are on the crystal's structure and ground state.", "In our tests on five chlorides and bromides, the gap in r²SCAN with a U was up to 1.5 eV too narrow. We have tested no fluoride, whose gap may be several eV too narrow.", "r²SCAN+U can choose the wrong magnetic order, or give one to a crystal that really has none."], "caution": "Some of these results are doubtful; see the notes after them.", "structure": {"cell": {"a": 5.306, "c": 5.609}, "sites": [["Ba", "1a", 0, 0, 0], ["Ni", "2d", "1/3", "2/3", 0.5], ["F", "6k", 0.3744, 0, 0.2998]], "relaxed_in": "r²SCAN+U (U = 2.4 eV on Ni)", "starting_structure": "a calculated one from the Alexandria database"}, "values": {"curie_temperature_K": 0.56, "mean_field_temperature_K": 2.1, "curie_weiss_temperature_K": 2.1, "model_keeps_the_order": true, "magnon_bandwidth_meV": 1.3, "mean_spins_with_what_they_induce_μB": {"Ni": 2.0}, "chief_couplings": [{"pair": "Ni–Ni", "distance_Å": 3.06, "neighbours": 3, "J_meV": 0.22}, {"pair": "Ni–Ni", "distance_Å": 5.31, "neighbours": 6, "J_meV": -0.02}]}, "ground_state": {"method": "r²SCAN+U", "program": "dft", "energy_above_hull_meV_per_atom": 28, "magnetic_order": "ferromagnetic", "kind_of_order_is_decided_in_this_method": false}, "notes_on_the_results": {"notes": ["They are fitted to E = −Σ J e·e over pairs of unit vectors, so a positive J favours parallel spins. There are 5 couplings, out to 6.4 Å, which take in those of longer bonds. Of the couplings, 3 are too small to tell from none, and taken as none. The fit misses the energies by 0.02 meV per spin, where those energies span 0.70 meV per spin. So large a misfit could hide weak couplings that matter, so the results are rough.", "All of one atom's couplings add up to: Ni +0.55 meV.", "In the model this order is stable against every small turn, so no spiral, canting or other order lies lower.", "In one direction its order has next to no stiffness, since its layers or chains are hardly coupled or since couplings cancel, and a lone layer or chain of such spins never quite orders. So the Monte Carlo's figure is only an estimate: the temperature at which the order spreads across the finite sample that was simulated, or across one of its layers. Whether and where the real crystal orders would depend on its anisotropy and on quantum fluctuations, which are left out.", "The magnons are from linear spin-wave theory without anisotropy, and some spins twist almost freely, at least in one direction, so no stiffness is given for the long waves.", "The remaining notes are on the crystal's structure and ground state.", "The magnetic order is undecided, since the lowest states are too close to rank with confidence.", "The gap depends on the order: in r²SCAN+U and on the same k-points, another state, with opposed spins and no net moment, has a gap that is 0.09 eV wider."]}, "run_times": {"this_property": ["r²SCAN+U single point, 12 runs (spin-polarised): from 17 s (18 atoms, 48 k-points) to 41 s (18 atoms, 36 k-points) on 4 vCPUs (AMD EPYC), summing to 4.7 min.", "UppASD, classical Heisenberg Monte Carlo temperature scan with the model's ground state and spin waves (2 spins and 9 couplings per cell, supercells of some thousands of spins): 63 s on 16 vCPUs (AMD EPYC).", "Together these used 35 vCPU-minutes."]}}